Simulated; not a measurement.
{"formula": "GaAl3O6", "space_group": "P-1", "property": "band gap under pressure", "method": {"name": "r²SCAN, from cells of slightly less and more volume with the shape and atoms relaxed, at 0 K", "program": "dft", "known_error": "In our tests of r²SCAN on nine mostly stiff crystals without moments, the gap's dE/d ln V was on average 1.0 eV from the measured one and its dE/dP 7 meV per GPa, though a soft crystal's error per GPa can be many times that."}, "notes": ["The remaining notes are on the crystal's structure and ground state.", "The gap in r²SCAN is typically 20 to 30% too narrow, by our tests."], "structure": {"cell": {"a": 5.67, "b": 5.864, "c": 6.13, "alpha": 76.17, "beta": 76.28, "gamma": 89.99}, "sites": [["Ga", "2i", 0.2041, 0.2051, 0.181], ["Al", "2i", 0.2035, 0.7043, 0.1822], ["Al", "2i", 0.3173, 0.0799, 0.6822], ["Al", "2i", 0.3179, 0.579, 0.6813], ["O", "2i", 0.1093, 0.3299, 0.6803], ["O", "2i", 0.1165, 0.8329, 0.6678], ["O", "2i", 0.2577, 0.5078, 0.003], ["O", "2i", 0.2586, 0.9907, 0.0034], ["O", "2i", 0.433, 0.6613, 0.3453], ["O", "2i", 0.4389, 0.1643, 0.3518]], "relaxed_in": "r²SCAN", "starting_structure": "an ordered model of a disordered alloy, made by putting other elements into a structure from the Materials Project or the Crystallography Open Database and relaxing it with the learned potential PET-OMat"}, "values": {"gap_slope_with_pressure_meV_per_GPa": 41.2, "gap_slope_with_log_volume_eV": -8.16, "least_direct_gap_slope_with_log_volume_eV": -8.45, "hydrostatic_bulk_modulus_GPa": 198}, "ground_state": {"method": "r²SCAN", "program": "dft", "energy_above_hull_meV_per_atom": 12, "band_gap_eV": 4.65, "magnetic_order": "none"}, "notes_on_the_results": {"notes": ["With 2% less and more volume (steps of 0.02 in ln V), and the shape and atoms relaxed, the pressure changes by +4.11 and −3.83 GPa, which is a bulk modulus of 198 GPa. Each 1% of volume changes a by 0.27%, b by 0.32% and c by 0.41%, and the angles too.", "The r²SCAN gap changes by +165 meV when squeezed and by −162 meV when stretched, so dE/d ln V is −8.16 eV and dE/dP is 41.2 meV per GPa.", "The least direct gap changes by +169 meV when squeezed and by −169 meV when stretched, so its dE/d ln V is −8.45 eV and its dE/dP is 42.6 meV per GPa."]}, "run_times": {"this_property": ["r²SCAN relaxation in a fixed cell, 9 runs (20 atoms, 200 k-points): from 15 s (3 steps) to 24 s (4 steps) on 16 vCPUs (AMD EPYC), summing to 3.0 min.", "r²SCAN single point with band energies, 3 runs (20 atoms, 48 k-points, bands at 76 k-points): 6 to 9 s each on 16 vCPUs (AMD EPYC), summing to 22 s.", "Together these used 54 vCPU-minutes."]}}